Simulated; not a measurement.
{"formula": "Y2Cu2O5", "space_group": "Pna2_1", "property": "vacancy", "of": {"defect": "Y vacancy", "site": ["Y", "4a", 0.2074, 0.2194, 0.3281], "charge": 0}, "method": {"name": "r²SCAN supercell, relaxed in a fixed cell", "program": "dft", "known_error": "In 25 pure metals the vacancy's energy was 0.3 eV from the measured one on average and up to 1.1 eV off, and five vacancies other than O's in compounds with a gap were 0.2 to 1.1 eV too low; no alloy or metallic compound was checked, and of magnetic compounds only two oxides, whose O vacancies were 0.3 and 0.9 eV too high."}, "notes": ["It is in an antiferromagnetic supercell of 108 atoms that repeats every 10.5 Å.", "In the compound the chemical potential of Y is at most its element's, and wherever it is lower, the vacancy costs less by as much.", "Only the neutral defect was calculated, though in a crystal with a gap a charged one may cost less.", "An element's sites are numbered in the order in which the structure lists them.", "The remaining notes are on the crystal's structure and ground state.", "r²SCAN can choose the wrong magnetic order, or give one to a crystal that really has none."], "caution": "Some of these results are doubtful; see the notes after them.", "structure": {"cell": {"a": 10.804, "b": 3.506, "c": 12.451}, "sites": [["Y", "4a", 0.0429, 0.2203, 0], ["Y", "4a", 0.2074, 0.2194, 0.3281], ["Cu", "4a", 0.0116, 0.34, 0.7161], ["Cu", "4a", 0.2378, 0.1556, 0.6125], ["O", "4a", 0.075, 0.7264, 0.3545], ["O", "4a", 0.0725, 0.2775, 0.5666], ["O", "4a", 0.1248, 0.3467, 0.1641], ["O", "4a", 0.1754, 0.7234, 0.9743], ["O", "4a", 0.1768, 0.2164, 0.7625]], "relaxed_in": "r²SCAN", "starting_structure": "a measured one from the Crystallography Open Database"}, "values": {"formation_energy_with_its_atom_put_in_its_element_eV": 11.06, "the_same_with_no_atom_moved_eV": 13.53, "element_as": "hcp Y (space group P6_3/mmc, ferromagnetic in r²SCAN, unlike the real metal; the moments lower that metal by about 40 meV per Y atom)", "change_of_net_moment_muB": 1.0}, "ground_state": {"method": "r²SCAN", "program": "dft", "energy_above_hull_meV_per_atom": 31, "magnetic_order": "antiferromagnetic"}, "notes_on_the_results": {"notes": ["Of the sites that DFT relaxed, the cheapest is Y2.", "Relaxing moves the nearest atoms: 6 O by 0.04 to 0.66 Å outwards. The distances that shorten by 0.4 Å or more, to under 3.6 Å, are 1 O–Y from 3.99 to 3.38 Å, 1 Cu–O from 3.60 to 2.92 Å, 3 O–O from 3.49 to 3.05 Å and 1 O–O from 4.00 to 3.47 Å.", "The crystal's gap in r²SCAN is 1.45 eV, and the vacancy leaves 6.0 empty states in it, about 0.8 eV above the valence band. Its filled levels lie up to about 0.2 eV above the valence band.", "Many real oxides, nitrides and halides trap a hole on one or two anions beside a cation's vacancy, and a functional without exact exchange tends to spread it. So such a vacancy's empty levels may lie much deeper in the gap, and nothing here shows that it is a shallow acceptor.", "A learned potential (PET-OMat) gave DFT its first guesses, and found no other low minimum by pushing the atoms around this vacancy. DFT also started from the undistorted crystal, and that gave the form that counts. Eight further starting structures for DFT had a new bond between two of the vacancy's anions. Those gave no clearly lower form. Also relaxed: Y2 from its first guess, 0.05 eV higher (its largest move is O's 0.71 Å and its shortest new contact is Cu–O at 2.86 Å); Y1 from the undistorted crystal, 0.06 eV higher (its largest move is O's 0.63 Å); Y1 from its first guess, 0.10 eV higher (its largest move is O's 0.79 Å); Y2 from a starting structure with bonded anions, 2.09 eV higher; Y1 from a starting structure with bonded anions, 2.13 eV higher; Y2 from a starting structure with bonded anions, 2.69 eV higher; Y1 from a starting structure with bonded anions, 2.74 eV higher; Y2 from a starting structure with bonded anions, 2.99 eV higher; Y1 from a starting structure with bonded anions, 3.00 eV higher.", "The remaining notes are on the crystal's structure and ground state.", "Without a U, the gap in r²SCAN of a compound with moments on an open d shell can be several times too narrow."]}, "run_times": {"this_property": ["The learned potential PET-OMat, relaxations of a supercell with a vacancy (107 atoms, 2 defect positions): 1.9 min on 16 vCPUs (AMD EPYC).", "r²SCAN relaxation in a fixed cell, 13 runs (4 k-points, spin-polarised): from 2.2 min (108 atoms, 5 steps) to 4.0 min (107 atoms, 13 steps) on 16 vCPUs (AMD EPYC), summing to 44 min.", "r²SCAN single point, 8 runs (spin-polarised): from 55 s (36 atoms, 81 k-points) to 7.0 min (107 atoms, 3×3×3 k-mesh) on 16 vCPUs (AMD EPYC), summing to 31 min.", "r²SCAN single point (36 atoms, 12 k-points, spin-polarised): 60 s on 4 vCPUs (AMD EPYC).", "Together these used 20 vCPU-hours.", "Its runs, timed or not, include those on the perfect crystal, but not any shared ones behind its element's energy."]}}